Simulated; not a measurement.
{"formula": "Fe2N", "space_group": "P-31m", "property": "dilute substitutional solute", "of": {"solute": "O", "on_the_site_of": "N"}, "method": {"name": "r²SCAN supercell, relaxed in a fixed cell and corrected for its strain", "program": "dft", "known_error": "In pure non-magnetic metals, plain r²SCAN missed 22 measured heats of solution by 0.13 eV on average and up to 0.5, 32 changes of volume by 0.6 Å³ and up to 3.8, with transition metals' the worst, and 18 bindings with a vacancy by 0.07 eV and up to 0.2, and all three heats at saturation were 0.3 to 0.7 eV too high; no compound was checked; no magnet was checked in this functional."}, "notes": ["An element's sites are numbered in the order in which the structure lists them.", "The remaining notes are on the crystal's structure and ground state.", "r²SCAN can give a metal moments that are too large, or that the real one lacks, and can choose the wrong order."], "caution": "The crystal's structure or ground state is in some doubt; see the notes after the results.", "structure": {"cell": {"a": 4.902, "c": 4.362}, "sites": [["Fe", "6k", 0.3426, 0, 0.2384], ["N", "1a", 0, 0, 0], ["N", "2d", "1/3", "2/3", 0.5]], "relaxed_in": "r²SCAN", "starting_structure": "a calculated one from the Materials Project"}, "values": {"replaces": "N", "site": ["N", "2d", "1/3", "2/3", 0.5], "heat_of_solution_from_its_element_eV": -1.61, "chemical_potential_of_the_replaced_atom_for_that_heat_from_its_element_eV": -0.26, "heat_of_solution_at_saturation_eV": 1.23, "change_of_volume_Å3_per_solute_atom": 3.9, "solute_moment_μB": 0.1}, "ground_state": {"method": "r²SCAN", "program": "dft", "energy_above_hull_meV_per_atom": 108, "magnetic_order": "ferrimagnetic", "kind_of_order_is_decided_in_this_method": false}, "notes_on_the_results": {"notes": ["One atom of O took the place of one of N in a ferrimagnetic supercell of 72 atoms that repeats every 9.5 Å, and the atoms were relaxed in the fixed cell. Each of two unlike sites was calculated.", "Its heat of solution on N2 is −1.61 eV, counted from O₂ molecules, so dissolving it gives off heat. By these energies the host lies above a mixture of other phases, and so can't grow in equilibrium. The conditions that those would set stand in for its growth, with a chemical potential, counted from the element at 0 K, of −0.26 eV for N. Those conditions are richer in its gas than 1 bar at 1000 K, so that limit isn't kept here. The heat would be −1.14 eV on N1. At saturation the heat on N2 is 1.23 eV, with chemical potentials, counted from the elements at 0 K, of −2.84 eV for O and −0.26 eV for N, in equilibrium with solid Fe₈N from the Materials Project, solid FeN from the Materials Project and solid Fe₃O₄ from the Materials Project. The higher the heat at saturation, the less dissolves there. The other elements' sites weren't calculated, and may be cheaper. The host lies 108 meV per atom above its competing phases of other formulas, and is taken as level with them for the chemical potentials, which is a convention: setting them by the host and some of those phases could move a heat by many times that much.", "With the O on N2, relaxing moves the nearest atoms: 6 Fe by 0.09 Å outwards on average. The O ends 0.03 Å off the site, and as nearest neighbours has 6 Fe at 2.03 to 2.09 Å. By the cell's stress and the host's bulk modulus, each atom of O would swell the crystal by 3.9 Å³, or 39% of a mean atom's volume. The O has a moment of 0.14 μB, along the host's. It changes the crystal's net moment by +1.18 μB.", "On N1 the O would change the volume by +3.4 Å³, has next to no moment, and has 6 Fe at 2.01 to 2.08 Å.", "No site between the atoms was calculated. Each cell was relaxed again after the O had been pushed 0.3 Å off its place, so that no symmetry could hold it. That gained no more than 0.02 eV. A lower form may still have been missed. Zero-point motion and the entropy of vibrations are left out.", "The remaining notes are on the crystal's structure and ground state.", "The magnetic order is undecided, since the lowest states are too close to rank with confidence.", "In its magnetic order, a distortion strains the crystal by up to 2.9% and shifts atoms by up to 0.07 Å, which is averaged out in the structure that is given."]}, "run_times": {"this_property": ["Choice of a supercell: 3 s on 16 vCPUs (AMD EPYC).", "r²SCAN single point, 5 runs (spin-polarised): from 16 s (9 atoms, 1,536 k-points) to 8.6 min (72 atoms, 192 k-points) on 16 vCPUs (AMD EPYC), summing to 13 min.", "r²SCAN relaxation in a fixed cell, 6 runs (72 atoms, 3×3×3 k-mesh, spin-polarised): from 53 s (5 steps) to 16 min (7 steps) on 16 vCPUs, summing to 32 min.", "Together these used 12 vCPU-hours.", "Its runs, timed or not, include those on the perfect crystal, but not any shared ones behind its elements' energies and its competing phases."]}}